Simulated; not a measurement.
{"formula": "Sc4Sb3P", "space_group": "Cmmm", "property": "optical response and colour of a metal", "method": {"name": "r²SCAN", "program": "dft", "known_error": "In our tests on 21 metals, its reflectance near 633 nm missed the measured one by 4 percentage points in the median, but by 19 to 28 in copper, TiN and AuAl₂, and in an earlier test by 38 in VN."}, "notes": ["The spectrum is that of independent particles, without local fields or spin–orbit coupling. The free electrons' damping isn't calculated, but taken as 0.1 eV. The transitions between bands are smeared by 0.1 eV, and their lifetimes, which would smooth peaks and dips, are left out.", "A reflectance is a flat surface's at normal incidence, and the colour is that of its mirror reflection in daylight. They and ε are means over polarisations. The film is free-standing and has that mean ε, and the sunlight is AM1.5G. The sphere is far smaller than the wavelength, and a value for a range is a mean over photon energy. The dip is the lowest clear local minimum from 390 to 750 nm, and its place is only rough.", "The lowest plasmon is taken as the first energy at which ε₁ rises through zero with an ε₂ under 2, or under 5 if that zero is sharp. The strongest peak of energy loss can lie far higher. Over 8 eV ε₁ often grazes zero, so the plasmon can be many eV wide, and another zero could have counted. Its energy hasn't been tested against measurement."], "structure": {"cell": {"a": 8.174, "b": 11.495, "c": 4.038}, "sites": [["Sc", "4g", 0.2307, 0, 0], ["Sc", "4j", 0, 0.2391, 0.5], ["Sb", "2c", 0.5, 0, 0.5], ["Sb", "4e", 0.25, 0.25, 0], ["P", "2d", 0, 0, 0.5]], "relaxed_in": "r²SCAN", "starting_structure": "a calculated one from the Alexandria database"}, "values": {"unscreened_plasma_energy_of_free_electrons_eV": 2.49, "least_unscreened_plasma_energy_over_polarisations_eV": 2.33, "polarisation_of_plasmon_and_onset": "along b", "lowest_plasmon_eV": 15.98, "interband_onset_eV": null, "reflectance_percent": {"450 nm": 46, "550 nm": 39, "633 nm": 41, "650 nm": 41}, "permittivity_at_633_nm": {"ε1": 6.9, "ε2": 13}, "dip_in_reflectance": {"wavelength_nm": 580, "reflectance_percent": 39}, "interband_ε2": {"0.5 eV": 7.5, "0.75 eV": 7.0, "1 eV": 14, "1.25 eV": 17, "1.5 eV": 16, "2 eV": 12, "3 eV": 17, "5 eV": 7.7}, "colour_CIELAB": {"L*": 69, "a*": 3, "b*": -6, "C*": 7}, "sunlight_absorbed_by_an_opaque_piece_percent": 56, "daylight_through_a_10_nm_film_percent": 34, "width_of_hyperbolic_range_eV": 0.0, "absorption_of_a_small_sphere_in_water_um2_per_um3": {"400 to 700 nm": 12, "700 to 1350 nm": 5.1}, "mean_interband_ε2_from_800_to_2500_nm": 12}, "ground_state": {"method": "r²SCAN", "program": "dft", "energy_above_hull_meV_per_atom": 48, "magnetic_order": "none"}, "notes_on_the_results": {"notes": ["The free electrons' plasma energy is 2.49 eV (2.3 along a, 2.7 along b and 2.5 along c). The plasmon is given for light polarised along b, where the crystal conducts best. That polarisation's ε₁ first rises through zero at 0.60 eV, but with an ε₂ of 6.2 that is too damped to count as a plasmon. The lowest zero that is sharp, or has little loss, is the plasmon at 15.98 eV.", "Up to 8 eV, the mean ε₂ of the transitions between bands has local peaks of 17 at 1.3 eV and 17 at 2.9 eV. For light polarised along b, the ε₂ of the transitions between bands is already over 1 at 0.3 eV, the lowest energy that is looked at, so no onset is given. A clear window, in which it stays under 1 just above the plasmon, is looked for only where the plasmon lies under 5 eV.", "At 633 nm, depending on the polarisation, it reflects 44% along a, 40% along b and 38% along c, a contrast of 6 points.", "Between 0.5 and 5 eV, a small sphere of it in water absorbs with its most prominent peak at 0.58 eV, where its cross-section for each volume is 7.9 μm² per μm³ and ε is −2.1 + 6.1i for the polarisation that absorbs most. By 5 eV that cross-section has risen further, to 62. The sphere's plasmon needs ε₁ near −3.5 and a small ε₂.", "From 3.35 eV to 3.59 eV, ε₁ is negative for one polarisation and positive for another, and that is the widest of several such stretches. But to count as hyperbolic it has to be larger in size than ε₂ in both, and no such range is 0.05 eV wide. Within that stretch it comes nearest at 3.48 eV, where ε is 0.95 + 12i along a, 0.81 + 12i along b and −0.28 + 12i along c."]}, "run_times": {"this_property": ["r²SCAN single point with independent-particle optics (8 atoms, 324 k-points, 123 bands, k·p interpolation between the k-points): 1.9 min on 4 vCPUs (AMD EPYC)."]}}